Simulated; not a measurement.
{"step": "CH2CHCCH2* → CH2CCHCH* + H*", "face": "Ir(111)", "about": "Part of a network of reactions for the thermal atomic layer deposition of Ir on itself. The slab was cut from the crystal at rev-vdW-DF2's lattice (a = 3.859 Å), and is 11.1 Å thick, with its lowest 67% of atoms held. In rev-vdW-DF2's tests of this slab with Cl, CO and an adatom, a finer k-mesh than the energies' moved an energy of adsorption by up to 0.02 eV (1.0%), a wider cell (where the site was the same) by 0.05 eV (2.3%), and more held layers by 0.06 eV (2.9%), where the percentages are of those energies' mean size.", "method": "Plane-wave PAW DFT in our DFT code. rev-vdW-DF2 made the structures and vibrations, from starts that learned potentials proposed, and r²SCAN+rVV10, optB88-vdW and RPBE are single points on those structures. optB88-vdW is close kin to rev-vdW-DF2, so their agreement shows little, and RPBE has no dispersion, so it binds large fragments too weakly. A star marks what is adsorbed. Each fragment is alone in its cell on a clean face, where a film that grows is crowded and rough. Energies are electronic, with no zero-point energy unless they say so. The slab is Ir96, with its lowest 64 atoms held, in a cell of 1.03 nm² by 27.5 Å, with a dipole correction. Its k-mesh is 2×2 shifted for structures and 3×3 shifted for energies, which are extrapolated from a Gaussian smearing of 0.2 eV. Each energy had a search for lower electronic states. rev-vdW-DF2's also tested for a magnet, and the other methods have spin only where it found one. Wavenumbers are with the slab held still, so by the reduced mass the stretch of a bond to one of its atoms is too low, by up to about half where that atom is much the lighter. Reactants and products are each at their lowest found, and apart, from runs that aren't among those timed here. Atoms count as bonded within 1.22 times the sum of their covalent radii plus 0.1 Å, and hollows of different stacking aren't told apart.", "search": "The learned potential PET-MAD began 18 scans and 40 guesses with the bonds half made, and refined the lowest, which it also tried at 24 other places. Another learned potential climbed from 32 copies of the lowest tops. DFT tried 2 of the lowest paths, and a lower one may exist. Moves between sites and conformers are taken to be faster than the step. One calculator jumped between all these structures, which is the likely cause of any warning on its trajectory's energy.", "known_errors": ["Against 15 barriers of small molecules on Ru, Rh, Ir and NiAl, derived from measurements (three are those of functionals that match molecular beams, one of them RPBE), the mean absolute error was 0.41 eV (46% of the mean size) in rev-vdW-DF2, 0.50 (55%) in r²SCAN+rVV10, 0.35 (39%) in optB88-vdW and 0.16 (18%) in RPBE. On average rev-vdW-DF2 put the 7 from the gas 0.56 eV (77%) too low, the 5 splittings on the surface 0.29 eV (31%) too low and the 3 recombinations 0.28 eV (22%) too high. In rev-vdW-DF2, 29 differences between them of over 0.2 eV (0.87 on average) were 58% off, and 86% had the right sign. So rev-vdW-DF2 missed our pass mark (0.2 eV and 25%, with differences under 50% off and 85% right in sign). RPBE met it. Trends between faces are barely tested. No measured case had a halogen, a precursor or a large ligand, or was on Mo or a silicide.", "A random 162 steps were searched again on PET-MAD alone, about three times as hard and from another seed. In rev-vdW-DF2 its top was over 0.1 eV lower (about 14% of a typical barrier) in 24, and that much higher in 11. Only 10 of the lower ones were converged saddles that lead to the products, and those were at most 0.5 eV lower.", "As a test of the program alone, VASP made r²SCAN+rVV10 single points on the same structures for 1099 steps of smaller fragments without spin. Its barriers differed from our DFT code's by a mean 0.004 eV (0.6% of their mean size), and by at most 0.03."], "outcome": "The top is a saddle that was converged on DFT's forces, with a negative curvature along its mode. DFT relaxations from its two sides gave the structures before and after it. Those could stop at 0.05 eV/Å, so either may be a shelf and no true minimum.", "top_above_the_reactants_eV": {"rev-vdW-DF2": 0.64, "r²SCAN+rVV10": 0.6, "optB88-vdW": 0.74, "RPBE": 0.72, "range": "0.14 eV, 21% of their mean size (0.14 eV without RPBE)"}, "reaction_energy_eV": {"rev-vdW-DF2": 0.05, "r²SCAN+rVV10": -0.08, "optB88-vdW": 0.13, "RPBE": 0.13, "range": "0.21 eV, of values near zero (0.21 eV without RPBE)", "signs": "differ"}, "rates": {"about": "By transition-state theory, at kT/h over the highest in free energy of the top and the two sides, with no tunnelling, diffusion or count of equivalent paths. Where two fragments meet, a constant is per site, and is to be multiplied by both coverages. The adsorbate's atoms vibrate harmonically on a rigid slab, with imaginary modes and those under 50 cm⁻¹ raised to that, which understates the entropy of what is loosely bound.", "°C": [200, 300, 400], "forward": {"rev-vdW-DF2_zero_point_change_to_the_top_eV": -0.14, "rev-vdW-DF2_prefactor_over_the_top_at_300_°C_per_s": "5.7e+12", "log10_rate_constant_per_s": {"rev-vdW-DF2": [7.4, 8.4, 9.1], "r²SCAN+rVV10": [7.8, 8.7, 9.3], "optB88-vdW": [6.4, 7.5, 8.3], "RPBE": [6.5, 7.6, 8.4], "range": [1.4, 1.2, 1.0], "range_without_RPBE": [1.4, 1.2, 1.0]}}, "backward": {"rev-vdW-DF2_zero_point_change_to_the_top_eV": -0.02, "rev-vdW-DF2_prefactor_over_the_top_at_300_°C_per_s": "3.5e+12", "log10_rate_constant_per_s": {"rev-vdW-DF2": [6.4, 7.5, 8.3], "r²SCAN+rVV10": [5.4, 6.7, 7.5], "optB88-vdW": [6.2, 7.3, 8.1], "RPBE": [6.4, 7.5, 8.2], "range": [1.0, 0.8, 0.8], "range_without_RPBE": [1.0, 0.8, 0.8]}}}, "in_rev-vdW-DF2": {"apart": {"CH2CHCCH2*": "C to 1 Ir (×3); C to 2 Ir", "CH2CCHCH*": "C to 2 Ir; C to 1 Ir (×2); C to 3 Ir", "H*": "H to 1 Ir"}, "along_the_path": {"before": {"eV_against_the_top_on_the_structures_mesh": -0.56, "parting_C7–H9_Å": 1.1, "bonded": "C to 1 Ir (×3); C to 2 Ir"}, "top": {"eV_against_the_top_on_the_structures_mesh": 0.0, "parting_C7–H9_Å": 1.5, "bonded": "C to 1 Ir (×2); C to 2 Ir (×2); H to 1 Ir"}, "after": {"eV_against_the_top_on_the_structures_mesh": -0.44, "parting_C7–H9_Å": 2.47, "bonded": "C to 1 Ir (×2); C to 2 Ir (×2); H to 1 Ir"}}, "at_the_top": {"bonds_to_the_slab_Å": {"C1–Ir(s)": [2.14], "C4–Ir(s)": [2.06, 2.23], "C5–Ir(s)": [2.17], "C7–Ir(s)": [2.05, 2.32], "H9–Ir(s)": [1.67]}, "own_bonds_Å": {"C1–H2": 1.1, "C1–H3": 1.1, "C1–C4": 1.47, "C4–C5": 1.44, "C5–H6": 1.1, "C5–C7": 1.49, "C7–H8": 1.1}, "bader_charge_e": -0.36, "bader_charges_e": {"C1": -0.1, "H2": 0.04, "H3": 0.03, "C4": -0.19, "C5": -0.07, "H6": 0.05, "C7": -0.18, "H8": 0.08, "H9": -0.01}, "work_function_eV": {"clean": 5.75, "with_it": 4.93}, "d_band_centre_of_the_bonded_atoms_when_clean_eV": -2.13, "largest_move_of_a_slab_atom_Å": 0.15, "wavenumbers_cm-1": "755i 187 240 270 376 438 462 517 546 577 637 719 861 916 973 996 1039 1075 1133 1190 1332 1396 1886 2948 2954 2986 3030", "structure_Å": "C1 0.00 0.00 2.11; H2 0.95 0.31 2.56; H3 -0.86 0.33 2.70; C4 -0.04 -1.41 1.67; C5 -1.13 -2.28 2.06; H6 -1.81 -1.90 2.84; C7 -1.17 -3.73 1.74; H8 -1.04 -4.45 2.57; H9 -2.63 -4.04 1.81; Ir(s) -0.10 0.73 0.10; Ir(s) -1.54 -1.63 0.03; Ir(s) 1.26 -1.74 0.11; Ir(s) -0.08 -4.12 0.05; Ir(s) -2.82 -4.06 0.15"}}, "run_times": ["a search for a fragment's poses with the learned potential PET-MAD (105 atoms): 394 s on 16 vCPUs (Intel Xeon).", "a search for a step's saddles with the learned potential PET-MAD (105 atoms): 945 s on 16 vCPUs (AMD EPYC).", "rev-vdW-DF2 search for a saddle and its ends in our DFT code, with the learned potential PET-MAD choosing the steps (105 atoms): 932 s on 16 vCPUs (AMD EPYC).", "rev-vdW-DF2 relaxation of a slab in our DFT code (96 atoms): 58 s on 16 vCPUs (AMD EPYC).", "rev-vdW-DF2 single point on a slab in our DFT code, with a search for lower electronic states, 3 runs (96 to 105 atoms): 30 to 683 s each on 16 vCPUs (AMD EPYC, Intel Xeon).", "r²SCAN+rVV10 single point on a slab in our DFT code, with a search for lower electronic states, 2 runs (96 to 105 atoms): 206 to 330 s each on 16 vCPUs (AMD EPYC).", "optB88-vdW single point on a slab in our DFT code, with a search for lower electronic states, 2 runs (96 to 105 atoms): 52 to 221 s each on 16 vCPUs (AMD EPYC, Intel Xeon).", "RPBE single point on a slab in our DFT code, with a search for lower electronic states, 2 runs (96 to 105 atoms): 39 to 98 s each on 16 vCPUs (AMD EPYC, Intel Xeon).", "searches for saddles and their ends with a learned potential, and not DFT (105 atoms): 17 s on one shared H100.", "rev-vdW-DF2 force constants of an adsorbate by finite differences in our DFT code, 2 runs (105 atoms): 679 to 735 s each on 16 vCPUs (AMD EPYC)."]}